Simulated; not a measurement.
{"title": "Os dissolved in RuTi", "series": ["Guests in RuTi, on the Ru site", "Guests in RuTi, on the Ti site", "Os in intermetallic compounds, on a host atom's site"], "method": "Plane-wave PAW DFT in our DFT code, in a neutral periodic cell of the ideal crystal, of fixed size, at 0 K, with no zero-point energy or spin–orbit coupling. The learned potential PET-OMat-S 1.0 proposed starting structures, and gives none of the values. r²SCAN relaxed them with quicker settings: a 2×2×2 k-mesh, a smearing of 0.2 eV, coarser grids, larger cores for a host's late metals, and plane waves that fade out around 390 eV. r²SCAN's energies are single points at those structures, on a 5×5×5 mesh (interpolated from a coarser one) with that cutoff at 570 eV and a search for lower electronic and magnetic states, and are extrapolated from a smearing of 0.1 eV to none. PBEsol, RPBE and optB86b-vdW gave single points on the coarse mesh, with spin only where r²SCAN has moments and with those structures stretched to each one's own lattice, and take r²SCAN's correction for the mesh.", "definitions": "A solution energy is that of putting one guest atom in the crystal, and is positive where that costs energy. The guest comes from hexagonal close-packed Os. A removed host atom goes to a reservoir at either of two limits. Each is where the host meets that pure element (hexagonal close-packed Ru; hexagonal close-packed Ti) or, if that comes first, where the other element's vacancies cost nothing. Each method has its own limits, which are named as in r²SCAN. These are outer bounds, which ignore antisites, the host's other compounds and any that the guest would form. A relaxation volume is by how much the defect would swell a free crystal, from the cell's pressure. The strain energy is roughly what that swelling would take off the solution energy, and hasn't been taken off. A route's highest saddle includes the making of any vacancy, and so is its activation energy in equilibrium, along its easiest direction. Routes and sites that aren't listed aren't compared, and may be lower.", "known_errors": "These solution energies haven't been checked against measurements. In compounds, activation energies were on average 51% off the measured ones, and 9 of 10 were too high. That misses our mark for the values. In tests, a final mesh 1.6 times as dense moved 9 solution energies by 0.03 eV on average (0.9% of their size, and 0.06 eV at most). Cells of twice the size moved 15 solution energies by 0.05 eV on average (1.4% of their size, and 0.19 eV at most). VASP in our DFT code's place moved 9 solution energies by 0.01 eV on average (0.3% of their size, and 0.03 eV at most).", "doubts": ["Some of these results are doubtful; see the notes after them."], "host": {"name": "RuTi", "structure": "CsCl type", "space_group": "Pm-3m (221)", "r²SCAN lattice constants, Å": [3.066, 3.066, 3.066], "r²SCAN bulk modulus, GPa": 229, "supercell": "108 sites, at least 13.01 Å from their images", "formation energy, eV per atom": {"r²SCAN": -0.85, "PBEsol": -0.75, "RPBE": -0.74, "optB86b-vdW": -0.76}, "r²SCAN mean Bader charges, e": {"Ru": -1.45, "Ti": 1.45}, "r²SCAN chemical potentials, in eV from the pure elements'": {"Ru-rich": {"Ru": 0.0, "Ti": -1.7}, "Ti-rich": {"Ru": -1.7, "Ti": 0.0}}}, "sites": {"on the Ru site": {"solution energy, eV": {"against pure Ru": {"r²SCAN": 0.06, "PBEsol": 0.1, "RPBE": 0.1, "optB86b-vdW": 0.07}, "Ru-rich": {"r²SCAN": 0.06, "PBEsol": 0.1, "RPBE": 0.1, "optB86b-vdW": 0.07}, "Ti-rich": {"r²SCAN": -1.64, "PBEsol": -1.41, "RPBE": -1.38, "optB86b-vdW": -1.46}}, "agreement": "r²SCAN, PBEsol, RPBE and optB86b-vdW put its value against pure Ru from 0.06 to 0.10 eV, a spread of 67% of r²SCAN's value.", "in r²SCAN": {"guest's nearest atoms' distances, Å": {"Ti": [2.66, 2.66, 2.66, 2.66, 2.66, 2.66, 2.66, 2.66], "Ru": [3.07, 3.07, 3.07, 3.07, 3.07, 3.07]}, "guest's Bader charge, e": -1.82, "guest's Bader volume, Å³": 21.7, "guest's moment, μB": 0.0, "relaxation volume, Å³": 0.5, "those distances in the perfect crystal, Å": {"Ti": [2.66, 2.66, 2.66, 2.66, 2.66, 2.66, 2.66, 2.66], "Ru": [3.07, 3.07, 3.07, 3.07, 3.07, 3.07]}, "guest's distance from the site, Å": 0.0, "largest move of a host atom, Å": 0.0, "strain energy of the fixed cell, eV": 0.0, "atoms around the guest (x y z from it, Å)": "Ti -1.53 1.54 1.53; Ti 1.53 1.53 -1.53; Ti 1.54 -1.53 1.53; Ti -1.53 1.53 -1.53; Ti -1.53 -1.53 1.53; Ti -1.53 -1.54 -1.53; Ti 1.53 -1.54 -1.54; Ti 1.54 1.54 1.54; Ru 0.00 0.00 -3.07; Ru 0.00 3.07 0.00; Ru -3.07 0.00 0.00; Ru 0.00 0.00 3.07; Ru 3.07 0.00 0.00; Ru 0.00 -3.07 0.00"}}, "on the Ti site": {"solution energy, eV": {"against pure Ti": {"r²SCAN": 3.1, "PBEsol": 2.91, "RPBE": 2.82, "optB86b-vdW": 2.87}, "Ru-rich": {"r²SCAN": 1.4, "PBEsol": 1.4, "RPBE": 1.34, "optB86b-vdW": 1.34}, "Ti-rich": {"r²SCAN": 3.1, "PBEsol": 2.91, "RPBE": 2.82, "optB86b-vdW": 2.87}}, "agreement": "r²SCAN, PBEsol, RPBE and optB86b-vdW put its value against pure Ti from 2.82 to 3.10 eV, a spread of 9% of r²SCAN's value.", "in r²SCAN": {"guest's nearest atoms' distances, Å": {"Ru": [2.69, 2.69, 2.69, 2.69, 2.69, 2.69, 2.69, 2.69], "Ti": [2.99, 2.99, 2.99, 2.99, 2.99, 2.99]}, "guest's Bader charge, e": -0.61, "guest's Bader volume, Å³": 17.5, "guest's moment, μB": 0.0, "relaxation volume, Å³": -1.3, "those distances in the perfect crystal, Å": {"Ru": [2.66, 2.66, 2.66, 2.66, 2.66, 2.66, 2.66, 2.66], "Ti": [3.07, 3.07, 3.07, 3.07, 3.07, 3.07]}, "guest's distance from the site, Å": 0.0, "largest move of a host atom, Å": 0.07, "strain energy of the fixed cell, eV": 0.0, "atoms around the guest (x y z from it, Å)": "Ru 1.55 -1.55 -1.55; Ru -1.55 -1.55 -1.55; Ru -1.55 1.55 1.55; Ru -1.55 -1.55 1.55; Ru 1.55 -1.55 1.55; Ru 1.55 1.55 -1.55; Ru -1.55 1.55 -1.55; Ru 1.55 1.55 1.55; Ti 0.00 -2.99 0.00; Ti -2.99 0.00 0.00; Ti 0.00 0.00 2.99; Ti 2.99 0.00 0.00; Ti 0.00 2.99 0.00; Ti 0.00 0.00 -2.99"}}}, "compared": {"Ru-rich": {"lowest of these sites": {"r²SCAN": "Ru site", "PBEsol": "Ru site", "RPBE": "Ru site", "optB86b-vdW": "Ru site"}, "each route's highest saddle over the guest on its lowest site, eV": {"by Ru vacancies": {"r²SCAN": 8.08, "PBEsol": 7.73, "RPBE": 7.25, "optB86b-vdW": 7.54}, "by Ti vacancies": {"r²SCAN": 6.14, "PBEsol": 6.25, "RPBE": 5.65, "optB86b-vdW": 5.88}}, "lowest of these routes": {"r²SCAN": "by Ti vacancies", "PBEsol": "by Ti vacancies", "RPBE": "by Ti vacancies", "optB86b-vdW": "by Ti vacancies"}}, "Ti-rich": {"lowest of these sites": {"r²SCAN": "Ru site", "PBEsol": "Ru site", "RPBE": "Ru site", "optB86b-vdW": "Ru site"}, "each route's highest saddle over the guest on its lowest site, eV": {"by Ru vacancies": {"r²SCAN": 6.38, "PBEsol": 6.22, "RPBE": 5.77, "optB86b-vdW": 6.02}, "by Ti vacancies": {"r²SCAN": 11.23, "PBEsol": 10.78, "RPBE": 10.09, "optB86b-vdW": 10.47}}, "lowest of these routes": {"r²SCAN": "by Ru vacancies", "PBEsol": "by Ru vacancies", "RPBE": "by Ru vacancies", "optB86b-vdW": "by Ru vacancies"}}}, "notes_on_the_results": {"doubts": ["In r²SCAN the guest and a vacancy on the Ti sites still attract by 0.27 eV when 5.31 Å apart. If that comes from the cell's size, that site's solution, binding and activation energies are off by up to as much.", "The route by Ti vacancies has doubts, which its own record lists."]}, "run_times": ["r²SCAN relaxation of the perfect supercell, in our DFT code (108 atoms): 68 s on 16 vCPUs (AMD EPYC).", "r²SCAN single points at the full cutoff, on the fine mesh with a search for lower electronic states, and on the coarse mesh, in our DFT code, 3 runs (108 atoms): 51 to 56 s each on one H100.", "single points in PBEsol, RPBE, optB86b-vdW, in our DFT code, 3 runs (108 atoms): 11 to 18 s each on one H100.", "relaxations of a reference crystal or molecule in each functional, in our DFT code, 8 runs (2 atoms): 9 to 21 s each on 8 vCPUs (AMD EPYC, AMD EPYC 9755).", "a search for single sites' forms with the learned potential PET-OMat-S 1.0, which only proposes structures, 2 runs (108 atoms): 38 to 42 s each on 4 vCPUs (AMD EPYC).", "r²SCAN relaxations of one site, in our DFT code, 2 runs (108 atoms): 308 to 336 s each on 8 vCPUs (AMD EPYC 9755)."]}